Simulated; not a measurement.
{"formula": "Ca5MgZn2", "space_group": "I4/mcm", "property": "surface energy and work function", "of": {"face": "(1 1 0)", "termination": "half a plane of Ca2Mg2, with 2 Ca at 0.96 Å beneath it as cut"}, "method": {"name": "r²SCAN on a slab", "program": "dft", "known_error": "In our r²SCAN tests, work functions were 0.2 eV too low on average and up to 0.7 (37 faces of 16 crystals), and five elements' mean surface energies within 21% of measurement; compounds' are untested."}, "notes": ["The surface stress is rough: in our test on one face of a metal, it went from 0.8 to 1.9 N/m with the mesh and the thickness.", "The cut leaves half of one plane on each side, and a face that ends in a whole plane can have very different values.", "The cut breaks 11.5 Ca–Ca (3.71 to 3.83 Å), 11.5 Ca–Mg (3.47 to 3.77 Å) and 9.2 Ca–Zn (3.28 Å) bonds per nm², for the two new faces together.", "The slab is bare and stoichiometric. A learned potential (PET-OMat) chose its cut and starting positions, from which r²SCAN relaxed it. A reconstruction may have been missed, and no other thickness was tried."], "structure": {"cell": {"a": 8.185, "c": 15.062}, "sites": [["Ca", "4c", 0, 0, 0], ["Ca", "16l", 0.1667, 0.6667, 0.1401], ["Mg", "4a", 0, 0, 0.25], ["Zn", "8h", 0.3833, 0.8833, 0]], "relaxed_in": "r²SCAN", "starting_structure": "a calculated one from the Alexandria database", "slab": {"atoms": 32, "thickness_A": 11.6, "surface_cell": {"a": 9.5, "b": 9.5, "gamma": 104.9}}}, "values": {"surface_energy_J_per_m2": 0.72, "work_function_eV": 2.82, "tensile_surface_stress_averaged_over_directions_N_per_m": 0.3, "outer_atoms_move_out_from_slab_middle_A": {"Ca": -0.09, "Mg": -0.07}}, "ground_state": {"method": "r²SCAN", "program": "dft", "energy_above_hull_meV_per_atom": 5, "magnetic_order": "none"}, "notes_on_the_results": {"notes": ["Another cut of this face gives 0.68 J/m², as the mean of its two sides.", "Another cut of this face gives 0.67 J/m², as the mean of its two sides."]}, "run_times": {"this_property": ["The learned potential PET-OMat, first guess at the structure, which DFT may not use (16 atoms): 7 s on 4 vCPUs (Intel Xeon).", "The learned potential PET-OMat, screening and relaxations of candidate slabs, 3 runs (at most 112 atoms): from 52 s (1 face) to 5.4 min (13 faces) on 16 vCPUs (AMD EPYC), summing to 7.4 min.", "r²SCAN relaxation in a fixed cell, 7 runs (cell with vacuum): from 48 s (32 atoms, 25 k-points, 4 steps) to 5.7 min (64 atoms, 12 k-points, 4 steps) on 16 vCPUs (Intel Xeon), summing to 13 min.", "r²SCAN single point, 11 runs: from 38 s (32 atoms, 49 k-points, cell with vacuum) to 3.4 min (64 atoms, 24 k-points, cell with vacuum) on 16 vCPUs (Intel Xeon), summing to 16 min.", "Together these used 9.8 vCPU-hours.", "These runs were for 7 cuts of its faces together."]}}